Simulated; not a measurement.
{"formula": "LaPt4Sn", "space_group": "F-43m", "property": "relaxed structure and formation energy", "method": {"name": "r²SCAN", "program": "our DFT code", "known_error": "On alloys and other crystals with few anions or none in our tests, it missed measured formation enthalpies by 0.05 eV per atom and volumes by 1.5% on average. Its competing phases and elements may have used any of our builds. Put on one zero, their energies agreed within 0.13 meV per atom in nine of ten, but about one magnetic run in fifty ended in another state."}, "notes": ["A learned potential took the relaxation's first steps, and DFT finished it. No distortion of lower symmetry was looked for, except any that an order of spins or orbitals brings, so the crystal may be unstable against one.", "The values with spin–orbit coupling rest on a further run, with no atom moved. All the others leave it out. In our tests on six compounds, our DFT code and VASP differed by 0.01 eV per atom on average in the coupling's effect on the formation energy.", "The hull is built from a list of measured and predicted phases of these elements, in the same method. Most of those were relaxed by a learned potential and then loosely by DFT, which in a few left the potential's cell as it was.", "In our tests the cohesive energies of 22 transition metals missed by 0.4 eV per atom on average, and a compound carries its elements' errors in proportion.", "The states at the Fermi level are averaged over about 0.1 eV.", "The formation energy is relative to double hcp La, fcc Pt and grey Sn.", "Our list of phases has no other structure of this formula, so none was compared.", "r²SCAN puts grey tin, the reference for Sn, about 0.1 eV per atom too far below white tin, the metal (against the real difference in Mehl et al., arXiv:2010.07168). So a metal's formation energy can be about 0.1 eV too high for each Sn atom, as our fit to measured intermetallics also finds, with a wide scatter. That changes its energy above the hull only where elemental Sn is a competing phase."], "values": {"formation_energy_eV_per_atom": -0.787, "energy_above_hull_meV_per_atom": 99, "cohesive_energy_eV_per_atom": 5.77, "band_gap_eV": 0.0, "states_at_fermi_level_per_eV_per_atom": 0.65, "unenhanced_sommerfeld_coefficient_mJ_per_K2_per_mol_of_atoms": 1.54, "density_g_per_cm3": 15.05, "volume_Å3_per_atom": 19.09, "magnetic_order": "none", "formation_energy_with_spin_orbit_eV_per_atom": -0.751, "band_gap_with_spin_orbit_eV": 0.0, "states_at_fermi_level_with_spin_orbit_per_eV_per_atom": 0.7, "dimensions_of_bonding": 3, "is_polar": false, "nearest_neighbours_Å": {"Pt–Pt": 2.71, "Pt–Sn": 3.19, "La–Pt": 3.2}, "neighbours": {"La": "12 Pt at 3.20 Å and 4 Sn at 3.34 Å", "Pt": "6 Pt (3 at 2.71 and 3 at 2.74 Å), 3 Sn at 3.19 Å and 3 La at 3.20 Å [icosahedron]", "Sn": "12 Pt at 3.19 Å and 4 La at 3.34 Å"}, "lowest_mixture_of_other_formulas": [{"formula": "La2Pt7", "space_group": "R-3m", "share_of_atoms": 0.545, "formation_energy_eV_per_atom": -0.962, "structure_is_by_analogy": true}, {"formula": "PtSn", "space_group": "P6_3/mmc", "share_of_atoms": 0.242, "formation_energy_eV_per_atom": -0.607, "structure_is_from": "the Materials Project"}, {"formula": "La3Pt8Sn3", "space_group": "C2/m", "share_of_atoms": 0.212, "formation_energy_eV_per_atom": -1.008, "structure_is_by_analogy": true}], "energy_above_that_mixture_meV_per_atom": 99}, "structure": {"cell": {"a": 7.709}, "sites": [["La", "4a", 0, 0, 0], ["Pt", "16e", 0.6245, 0.6245, 0.6245], ["Sn", "4c", 0.25, 0.25, 0.25]], "relaxed_in": "r²SCAN", "before_relaxation": {"source": "a calculated one from the Alexandria database", "space_group": "F-43m", "cell": {"a": 7.757}, "sites": [["La", "4a", 0, 0, 0], ["Pt", "16e", 0.6246, 0.6246, 0.6246], ["Sn", "4c", 0.25, 0.25, 0.25]]}}, "notes_on_the_results": {"notes": ["No lower state came from starting with parallel spins."]}, "run_times": {"relaxation_and_ground_state": ["The learned potential PET-MAD, first guess at the structure, which DFT may not use (6 atoms): 16 s on 4 vCPUs (AMD EPYC).", "Our DFT code, r²SCAN single point, 5 runs (6 atoms): from 7 s (7×7×7 k-mesh, light settings) to 10 s (9×9×9 k-mesh) on 4 vCPUs (AMD EPYC), summing to 43 s.", "Our DFT code, r²SCAN relaxation (6 atoms, 7×7×7 k-mesh, 4 steps): 12 s on 4 vCPUs (AMD EPYC).", "Our DFT code, r²SCAN single point with band energies (6 atoms, 7×7×7 k-mesh, bands at 72 k-points): 14 s on 4 vCPUs (AMD EPYC).", "Our DFT code, r²SCAN single point with density of states (6 atoms, 6×6×6 k-mesh, 12×12×12 k-mesh for the density of states): 13 s on 4 vCPUs (AMD EPYC).", "Our DFT code, r²SCAN+SOC single point with density of states (6 atoms, 6×6×6 k-mesh, 12×12×12 k-mesh for the density of states): 12 s on 16 vCPUs (AMD EPYC).", "Together these used 9.7 vCPU-minutes."]}}